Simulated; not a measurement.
{"formula": "SrCrF5", "space_group": "C2/c", "property": "refractive index and optical absorption", "method": {"name": "r²SCAN+U by independent particles, moved to HSE06's gap, without excitons, local fields, phonons or spin–orbit coupling", "program": "dft", "known_error": "We have no test on magnets, and in our tests on 54 other crystals with direct gaps over 1.2 eV, it missed the refractive index measured below the gap by 3% on average."}, "notes": ["In a magnet one shift for all transitions is crude, and those within an ion's own shell, which colour many such crystals, are missing.", "The onsets share the error of HSE06's gap. In our tests on 44 magnetic insulators of 3d metals, HSE06 missed the measured gap, mostly an edge of absorption, by 0.7 eV on average, and was usually too wide.", "Coordinates of k are in the reciprocal axes of the conventional cell.", "The remaining notes are on the crystal's structure and ground state.", "In our tests on five chlorides and bromides, the gap in r²SCAN with a U was up to 1.5 eV too narrow. We have tested no fluoride, whose gap may be several eV too narrow.", "r²SCAN+U can choose the wrong magnetic order, or give one to a crystal that really has none."], "caution": "Some of these results are doubtful; see the notes after them.", "values": {"refractive_index_at_long_wavelengths": 1.45, "electronic_permittivity": 2.12, "refractive_index_at_589_nm": 1.46, "refractive_index_at_589_nm_by_polarisation": {"along c": 1.45, "along b": 1.46, "perpendicular to the bc plane": 1.48}, "birefringence_at_long_wavelengths": 0.034, "birefringence_at_589_nm": 0.036, "abbe_number": 74, "onset_of_direct_absorption_at_1_per_μm_eV": 6.86, "onset_above_band_gap_eV": 1.79, "onset_of_direct_absorption_at_10_per_μm_eV": 8.45, "direct_absorption_at_589_nm_per_μm": 0, "efficiency_of_an_ideal_solar_cell_0.5_μm_thick_by_direct_absorption_percent": 0.0}, "structure": {"cell": {"a": 9.302, "b": 6.72, "c": 7.722, "beta": 114.58}, "sites": [["Sr", "4e", 0, 0.453, 0.25], ["Cr", "4a", 0, 0, 0], ["F", "4e", 0, 0.0628, 0.25], ["F", "8f", 0.0115, 0.282, -0.0281], ["F", "8f", 0.2209, 0.0191, 0.6128]], "relaxed_in": "r²SCAN+U (U = 1 eV on Cr)", "starting_structure": "a calculated one from the Open Quantum Materials Database"}, "ground_state": {"method": "r²SCAN+U", "program": "dft", "energy_above_hull_meV_per_atom": 25, "magnetic_order": "antiferromagnetic"}, "notes_on_the_results": {"notes": ["Every transition is moved up by 1.80 eV, which makes the least direct gap 5.07 eV, as in HSE06. That is also its band gap.", "The transition across r²SCAN+U's least direct gap, at the zone-boundary point k = (1, 0, 0), is forbidden or nearly so: its Kane energy 2|p|²/m is under 0.01 eV. No transition at that point up to 3.0 eV higher has a mean Kane energy of 1 eV.", "Direct absorption that is under 1 per μm, but can still matter in a thick piece, begins at the least direct gap of 5.07 eV.", "Some polarisation reaches 1 per μm at 5.80 eV, but from 5.94 to 6.85 eV none does, and only at 7.73 eV do they all. The first polarisation lies along c and the last perpendicular to the bc plane, 89° apart. In between, the strongest absorption falls back to 0.00 per μm, at 6.50 eV.", "Up to 12 eV, the mean ε₂, smoothed by 0.1 eV, has peaks of 2.6 at 9.2 eV, 2.6 at 10.4 eV and 2.0 at 11.2 eV.", "A weaker band lies below the main absorption, and the onset at 1 per μm may be either's.", "The remaining notes are on the crystal's structure and ground state.", "The crystal's relaxation moved far from the starting structure.", "The crystal lies 25 meV per atom above another structure of this formula, one built by analogy with a form of BaCrF₅, in space group P2_12_12_1.", "In rougher runs, whose k-points may differ, another magnetic order lies only 2.7 meV per Cr above the one that is given, and has a gap in r²SCAN+U that is about 0.4 eV narrower."]}, "run_times": {"this_property": ["HSE06 single point with band energies (14 atoms, 30 k-points, bands at 6 k-points, spin-polarised): 66 s on 16 vCPUs (Intel Xeon).", "r²SCAN+U single point with independent-particle optics (14 atoms, 196 k-points, 125 bands, k·p interpolation between the k-points, spin-polarised): 87 s on 16 vCPUs (AMD EPYC).", "r²SCAN+U single point with independent-particle optics (14 atoms, 196 k-points, 1 k-point for the optics, 44 empty bands, spin-polarised): 40 s on 16 vCPUs (AMD EPYC).", "Together these used 51 vCPU-minutes."]}}